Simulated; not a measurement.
{"formula": "SrMg2AuSn", "space_group": "I4mm", "property": "Mössbauer parameters", "of": {"nucleus": "197Au"}, "method": {"name": "r²SCAN", "program": "dft", "known_error": "Those of linear gold(I) were 11 to 38% too small, and those of square-planar gold(III) up to 1.9 mm/s off, most of all where the measured one is near zero."}, "notes": ["Spin–orbit coupling is left out, which can move the gradients at and beside Au and Sn. In our tests it moved some heavy elements' by next to nothing, and Bi's in Bi₂Se₃ by over half.", "The line was fitted to shifts from −1.47 to +2.45 mm/s, so one outside that range may be further off."], "structure": {"cell": {"a": 4.602, "c": 12.138}, "sites": [["Sr", "2a", 0, 0, 0], ["Mg", "4b", 0, 0.5, 0.2479], ["Au", "2a", 0, 0, 0.622], ["Sn", "2a", 0, 0, 0.3948]], "relaxed_in": "r²SCAN", "starting_structure": "a calculated one from the Open Quantum Materials Database"}, "values": {"sites": {"Au": {"isomer_shift_mm_per_s": null, "quadrupole_splitting_mm_per_s": -1.45, "Vzz_1e21_V_per_m2": -13.6, "asymmetry": 0, "Vzz_axis": "along c (towards a neighbouring Sn)"}}}, "ground_state": {"method": "r²SCAN", "program": "dft", "energy_above_hull_meV_per_atom": 47, "magnetic_order": "none"}, "notes_on_the_results": {"notes": ["The parameters are for atoms at rest. Velocities are for the γ ray of 77.3 keV. The splitting has the sign of eQVzz, for the ground level's tabulated quadrupole moment Q of +547 mb (Stone, IAEA, INDC(NDS)-0833, 2021).", "At Au the isomer shift comes out as +5.17 mm/s.", "By Löwdin's projections in the DFT code, Au's d orbitals hold 9.77 electrons, and dxy + dx²−y² − (dxz + dyz)/2 − dz² is +0.03, with z along the axis of Vzz. These counts move charge from anions to cations, so they compare only between sites with like neighbours, and to about 0.03 electron. A positive imbalance makes Vzz more positive, but uneven p orbitals, which aren't counted, often outweigh it.", "The isomer shift is against a source in Pt, from the density at the nucleus by a straight line that is fitted to the measured shifts of 12 sites. It misses those by nearly a fifth of their range, so the shift isn't given as a value."]}, "run_times": {"this_property": ["r²SCAN single point with electric field gradients (5 atoms, 3,087 k-points): 52 s on 4 vCPUs (Intel Xeon).", "r²SCAN single point with electric field gradients on a coarser k-mesh as a check (5 atoms, 1,600 k-points): 40 s on 4 vCPUs (Intel Xeon).", "r²SCAN single point (5 atoms, 800 k-points): 17 s on 4 vCPUs (AMD EPYC).", "Together these used 7.3 vCPU-minutes."]}}